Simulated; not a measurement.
{"formula": "ZnTiF6·6H2O", "space_group": "R-3", "property": "relaxed structure and formation energy", "method": {"name": "r²SCAN+rVV10", "program": "dft", "known_error": "On molecular and organic crystals with hydrogen in our tests, none with a Hubbard U, it put 14 formation energies 0.1 eV per atom below their measured enthalpies, and made volumes 5% too small, on average. Its competing phases and elements may have used any of our builds. Put on one zero, their energies agreed within 0.13 meV per atom in nine of ten, but about one magnetic run in fifty ended in another state."}, "notes": ["The hull is built from a list of measured and predicted phases of these elements, in the same method. Most of those were relaxed by a learned potential and then loosely by DFT, which in a few left the potential's cell as it was.", "In our tests the cohesive energies of 22 transition metals missed by 0.4 eV per atom on average, and a compound carries its elements' errors in proportion.", "The formation energy leaves out zero-point energy, which matters with so much hydrogen.", "The cohesive energy is relative to free atoms, and not to free molecules.", "A label such as H1 counts that element's sites, in the structure's order.", "Our list of phases has no other structure of this formula, so none was compared.", "In a wide-gap oxide of Ti, V, Nb, Ta, Mo or W, the gap in r²SCAN+rVV10 is typically 0 to 15% below the measured edge of absorption, by our tests."], "caution": "Some of these results are doubtful; see the notes after them.", "structure": {"cell": {"a": 9.463, "c": 9.656}, "sites": [["Zn", "3a", 0, 0, 0], ["Ti", "3b", 0, 0, 0.5], ["O", "18f", -0.0034, 0.18, 0.1202], ["H", "18f", 0.0367, 0.8407, 0.7832], ["H", "18f", 0.0906, 0.289, 0.1113], ["F", "18f", 0.1011, 0.9147, 0.6116]], "relaxed_in": "r²SCAN+rVV10", "before_relaxation": {"source": "a measured one from the Crystallography Open Database", "space_group": "R-3", "cell": {"a": 9.584, "c": 9.932}, "sites": [["Zn", "3a", 0, 0, 0], ["Ti", "3b", 0, 0, 0.5], ["O", "18f", 0.0039, 0.18, 0.12], ["H", "18f", 0.011, 0.824, 0.781], ["H", "18f", 0.057, 0.25, 0.092], ["F", "18f", 0.0487, 0.8754, 0.6077]]}}, "values": {"formation_energy_eV_per_atom": -1.777, "energy_above_hull_meV_per_atom": 0, "cohesive_energy_eV_per_atom": 3.97, "band_gap_eV": 3.65, "gap_is_direct": true, "least_direct_gap_eV": 3.65, "density_g_per_cm3": 2.23, "volume_Å3_per_atom": 9.6, "magnetic_order": "none", "dimensions_of_bonding": 0, "is_polar": false, "nearest_neighbours_Å": {"O–H": 0.97, "H–F": 1.76, "Ti–F": 1.87, "Zn–O": 2.07}, "neighbours": {"Zn": "6 O at 2.07 Å [ZnO₆ octahedron]", "Ti": "6 F at 1.87 Å [TiF₆ octahedron]", "O": "2 H at 0.97 Å (109° apart) and 1 Zn at 2.07 Å", "H1": "1 O at 0.97 Å, facing 1 F at 1.78 Å (O–H···F 169°)", "H2": "1 O at 0.97 Å, facing 1 F at 1.76 Å (O–H···F 167°)", "F": "2 H at 1.76 and 1.78 Å (bonded to other atoms) and 1 Ti at 1.87 Å"}, "lowest_mixture_of_other_formulas": [{"formula": "ZnF2·4H2O", "space_group": "Pca2_1", "share_of_atoms": 0.577, "formation_energy_eV_per_atom": -1.391, "structure_is_from": "the Materials Project"}, {"formula": "(H3O)Ti(H5O2)F6", "space_group": "Pna2_1", "share_of_atoms": 0.346, "formation_energy_eV_per_atom": -1.98, "structure_is_from": "the Materials Project"}, {"formula": "TiOF2", "space_group": "P3_121", "share_of_atoms": 0.077, "formation_energy_eV_per_atom": -3.587, "structure_is_from": "our own calculations"}], "energy_above_that_mixture_meV_per_atom": -13}, "measured": ["The calculation began from the structure of COD 1529754 (Chattopadhyay et al., Journal of Physics C 21, 1321, 1988)."], "notes_on_the_results": {"notes": ["DFT reaches this structure both by itself and after a learned potential has taken the relaxation's first steps. No distortion of lower symmetry was looked for, except any that an order of spins or orbitals brings, so the crystal may be unstable against one.", "The crystal's relaxation moved far from the starting structure.", "Its volume ends 5% smaller than in the measured structure from which it began. The calculation leaves out thermal and zero-point expansion.", "The strongest bonds, judged by their lengths, form separate ZnO₆H₁₂ and TiF₆ groups, and the shortest contact between those is H–F at 1.76 Å. Between atoms other than H it is O–F at 2.71 Å.", "The formation energy is relative to hcp Zn, ω-Ti (lower in r²SCAN+rVV10 than its usual form), O₂ molecules, H₂ molecules and F₂ molecules.", "No moments survive from a start with parallel spins.", "The band gap is direct, at the zone-boundary point k = (0, 1, 0.5). The conduction bands are as low at a point near k = (0, 0, 1.03), to within 0.01 eV. Here k is in the reciprocal axes of the conventional cell."]}, "run_times": {"relaxation_and_ground_state": ["r²SCAN+rVV10 single point, 2 runs (26 atoms, 54 k-points, spin-polarised): 6 to 7 s each on 16 vCPUs (AMD EPYC).", "r²SCAN+rVV10 relaxation, 3 runs (26 atoms): from 7 s (160 k-points, 2 steps) to 15 s (54 k-points, 11 steps) on 16 vCPUs (AMD EPYC), summing to 32 s.", "r²SCAN+rVV10 single point with band energies, 2 runs (26 atoms, 54 k-points): 5 s (bands at 10 k-points) and 7 s (bands at 62 k-points) on 16 vCPUs (AMD EPYC).", "Together these used 15 vCPU-minutes."]}}